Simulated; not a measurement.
{"formula": "GaAl(PO4)2", "space_group": "C2", "property": "lattice thermal conductivity", "of": {"temperature_K": 300}, "method": {"name": "the phonons' Boltzmann equation with three-phonon, four-phonon and isotope scattering, and wave-like tunnelling between branches, on forces from r²SCAN", "program": "The DFT code, and phono3py 4.13, with our own scripts for the force constants, the four-phonon rates and the isotopes' scattering", "known_error": "In our test of r²SCAN near 300 K on 44 crystals that are bonded in three dimensions, it lay typically 13% above single crystals' measured values and 50% above polycrystals', and one in ten was off by a factor of 2. Our first tests had four-phonon rates from the quartic constants alone. With this record's method, on r²SCAN's or r²SCAN+rVV10's forces from the DFT code, 68 crystals' conductivities near 300 K lay a median of 12% above their measured values, and missed them by a factor of 1.3 on average. Most of those have no molecular ion."}, "notes": ["Ga and Al are ordered here on sites with like surroundings, over which a real sample may mix them at random. The conductivity is the ordered model's. Scattering by disorder is left out, so the disordered alloy's may be several times lower, above all where it mixes unlike masses.", "The conductivity is a mean over directions, for the perfect lattice as it is at 0 K, whether or not that survives to this temperature.", "The force constants were fitted to the forces in 142 randomly displaced supercells, with Born charges found by perturbation theory with r²SCAN.", "The strongest bonds set the cubic forces' share, which says little of a loosely held atom.", "The carriers' medians are weighted by the heat that each mode carries, and that of the free path needn't be the product of the other two. These medians follow whichever modes still carry the heat, so more scattering can raise them.", "Branches are counted from the lowest at each wavevector.", "The phonons' mesh has 686 wavevectors, and a listed mode's share of the heat is that of all its equivalent wavevectors together. The modes nearest Γ also stand for the longer waves that the mesh misses, so their shares, and those of the lowest frequencies, depend on the mesh.", "Tunnelling between branches is in the conductivity, and is left out of the shares of the heat and of the medians.", "An element's sites are numbered in the order in which the structure lists them.", "Wavevectors q are in the reciprocal axes of the conventional cell.", "The remaining notes are on the crystal's structure and ground state.", "The gap in r²SCAN is typically 20 to 30% too narrow, by our tests."], "structure": {"cell": {"a": 7.044, "b": 7.028, "c": 6.911, "beta": 90.53}, "sites": [["Ga", "2a", 0, 0, 0], ["Al", "2b", 0, 0.6208, 0.5], ["P", "4c", 0.1871, 0.3086, 0.7498], ["O", "4c", 0.0551, 0.1387, 0.7855], ["O", "4c", 0.0682, 0.4833, 0.6981], ["O", "4c", 0.1836, 0.7655, 0.421], ["O", "4c", 0.1991, 0.8452, 0.0634]], "relaxed_in": "r²SCAN", "starting_structure": "a calculated one from the Materials Project"}, "values": {"conductivity_W_per_m_K": 5.0, "conductivity_by_axis_W_per_m_K": {"a": 4.3, "b": 4.4, "c": 6.2}, "isotopically_pure_conductivity_W_per_m_K": 5.0, "conductivity_in_100_nm_grains_W_per_m_K": 4.0, "conductivity_by_axis_within_one_100_nm_grain_W_per_m_K": {"a": 3.4, "b": 3.5, "c": 4.9}, "frequency_below_which_heat_is_carried_in_100_nm_grains_cm-1": {"50%": 72, "90%": 169}, "percent_of_heat_by_the_lowest_three_branches_in_100_nm_grains": 64, "lattice_thermal_diffusivity_mm2_per_s": 2.7, "isochoric_heat_capacity_MJ_per_m3_K": 1.81, "heat_carriers": {"median_free_path_nm": null, "median_speed_km_per_s": 3.1, "median_lifetime_ps": null, "percent_of_heat_capacity_that_carries_half_the_heat": null}, "frequency_below_which_heat_is_carried_cm-1": {"50%": 62, "90%": 156}, "percent_of_heat_by_frequency_cm-1": {"0 to 25": 6, "25 to 50": 27, "50 to 75": 29, "75 to 100": 16, "100 to 125": 5, "125 to 150": 6, "150 to 175": 4, "175 to 200": 2, "200 to 225": 2, "over 225": 4}, "percent_of_heat_by_branch": {"1": 18, "2": 24, "3": 29, "4": 10, "5": 5, "6": 4, "7 to 36": 11}, "modes_that_carry_the_most_heat": [{"branch": 3, "at": "q = (0, 0, 1/7)", "equivalent_wavevectors": 2, "frequency_cm-1": 28, "speed_km_per_s": 4.4, "lifetime_ps": null, "percent_of_heat": null}, {"branch": 3, "at": "q = (1/7, 1/7, 0)", "equivalent_wavevectors": 4, "frequency_cm-1": 40, "speed_km_per_s": 4.3, "lifetime_ps": null, "percent_of_heat": null}, {"branch": 3, "at": "q = (1/7, 0, 0)", "equivalent_wavevectors": 2, "frequency_cm-1": 26, "speed_km_per_s": 3.9, "lifetime_ps": null, "percent_of_heat": null}, {"branch": 3, "at": "q = (0, 1/7, 0)", "equivalent_wavevectors": 2, "frequency_cm-1": 26, "speed_km_per_s": 3.8, "lifetime_ps": null, "percent_of_heat": null}, {"branch": 1, "at": "q = (0, 0, 1/7)", "equivalent_wavevectors": 2, "frequency_cm-1": 25, "speed_km_per_s": 3.7, "lifetime_ps": null, "percent_of_heat": null}, {"branch": 2, "at": "q = (0, 1/7, 1/7)", "equivalent_wavevectors": 4, "frequency_cm-1": 34, "speed_km_per_s": 3.7, "lifetime_ps": null, "percent_of_heat": null}, {"branch": 3, "at": "q = (1/7, 1/7, 1/7)", "equivalent_wavevectors": 4, "frequency_cm-1": 60, "speed_km_per_s": 5.1, "lifetime_ps": null, "percent_of_heat": null}, {"branch": 1, "at": "q = (1/7, 1/7, 0)", "equivalent_wavevectors": 4, "frequency_cm-1": 22, "speed_km_per_s": 2.2, "lifetime_ps": null, "percent_of_heat": null}], "heat_capacity_weighted_anharmonic_linewidth_percent_of_frequency": 2.5, "cubic_forces_at_classical_thermal_displacements_percent_of_harmonic": 13, "four_phonon_percent_of_heat_carrying_phonons_scattering": 14, "tunnelling_percent_of_conductivity": 6}, "ground_state": {"method": "r²SCAN", "program": "dft", "energy_above_hull_meV_per_atom": 8, "magnetic_order": "none"}, "notes_on_the_results": {"notes": ["The isotopes' scattering is by Tamura's formula, with each atom's density of modes from our own sum over 27,777 wavevectors, in place of phono3py's widths.", "The four-phonon rates are our own sum of the golden rule. Beside the quartic constants, their amplitude has the cubic ones in second order, which cancel much of the quartic term where stiff bonds swing.", "Resonances, which the three-phonon rates already count, are subtracted from the four-phonon ones, and a rate that then falls below zero is set to zero.", "In a piezoelectric crystal single modes' lifetimes are sensitive to the dynamical quadrupoles, which are left out. So the listed modes have no lifetimes or shares of the heat, and only the speed is given for the carriers.", "The conductivity would be 16% higher without four-phonon scattering, and 1% lower in the relaxation-time approximation.", "Our own correction for the longest sound waves, which phono3py's mesh samples poorly, gives 9% of the conductivity.", "The grains' walls are taken to scatter every phonon. The conductivity in grains includes 0.32 W/(m K) of tunnelling, which was calculated again with the walls' scattering added to the modes' widths. The values by axis within one grain include tunnelling.", "Tunnelling isn't calculated again for the mean values without four-phonon scattering and with one isotope of each element, but is held at 0.31 W/(m K).", "By the fitted force constants, the lowest optical mode at Γ is 60 cm⁻¹, with 94% of its kinetic energy on O (26% on O2 and 24% on O1); and the lowest mode of the waves that double the cell, at q = (1/2, 1/2, 1/2), is 36 cm⁻¹, with 57% of its kinetic energy on O (19% on O2 and 16% on O1), 26% on Ga and 15% on P. Under 40 cm⁻¹ the fit can be off by tens of cm⁻¹, and can hide a weak instability. A mode can be low because its atoms are heavy, so these shares needn't show which atom is held most loosely.", "A separate calculation of its harmonic spectrum, by frozen waves, found no imaginary mode at its own wavevectors."]}, "run_times": {"this_property": ["Drawing of randomly displaced supercells: 2 s on 4 vCPUs (AMD EPYC).", "r²SCAN single point, 94 runs: from 7 s (36 atoms, 6 k-points) to 35 s (48 atoms, 2×2×2 k-mesh) on 4 vCPUs (AMD EPYC), summing to 25 min.", "r²SCAN single point, 52 runs (60 atoms): from 6 s (6 k-points) to 11 s (2×2×2 k-mesh) on 16 vCPUs (AMD EPYC), summing to 7.2 min.", "r²SCAN DFPT permittivity and Born charges with their ground state (12 atoms, 64 k-points, further k-points of its own for the field's response): 12 s on 16 vCPUs (AMD EPYC).", "phono3py and our own script, phonon Boltzmann transport with three-phonon scattering and randomly sampled four-phonon processes, after a fit of force constants to given forces (12 atoms, 686 three-phonon q-points): 17 min on 16 vCPUs (Intel Xeon).", "Together these used 8.1 vCPU-hours."]}}